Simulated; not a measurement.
{"formula": "CaHfZn2", "space_group": "P4/mmm", "property": "plasma frequency and Fermi velocity", "method": {"name": "r²SCAN", "program": "The DFT code and BoltzTraP2 26.3.1", "known_error": "In our tests on 28 metals, its plasma frequencies missed the measured ones by 13% in the median and were mostly too high, most of all in the magnets Fe and FeSn, at 1.7 and 2.6 times the measured."}, "notes": ["BoltzTraP2 interpolated the bands from 243 irreducible k-points. The sums over the Fermi surface are at 300 K, without spin–orbit coupling. The plasma frequency is Drude's, unscreened. All electrons are taken to have one mean free path λ, which isn't calculated. Correlations that make electrons heavier are left out."], "structure": {"cell": {"a": 3.416, "c": 6.997}, "sites": [["Ca", "1a", 0, 0, 0], ["Hf", "1b", 0, 0, 0.5], ["Zn", "2h", 0.5, 0.5, 0.2896]], "relaxed_in": "r²SCAN", "starting_structure": "a calculated one from the Alexandria database"}, "values": {"plasma_frequency_eV": 3.95, "rms_fermi_velocity_1e5_m_per_s": 5.72, "resistivity_times_mean_free_path_1e-16_ohm_m2": 18.5, "lowest_plasma_frequency_eV": 2.41, "highest_plasma_frequency_eV": 4.53, "resistivity_times_mean_free_path_along_best_axis_1e-16_ohm_m2": 14.3, "resistivity_times_mean_free_path_along_worst_axis_1e-16_ohm_m2": 45.4}, "ground_state": {"method": "r²SCAN", "program": "dft", "energy_above_hull_meV_per_atom": 63, "magnetic_order": "none"}, "notes_on_the_results": {"notes": ["The plasma frequency is 4.53 eV in the ab plane and 2.41 along c, with a root mean square of 3.95. On their own k-mesh, these sums have 0.37 states per eV and atom at the Fermi level.", "The resistivity times λ is 14.3 × 10⁻¹⁶ Ω m² in the ab plane and 45.4 along c, with a harmonic mean of 18.5."]}, "run_times": {"this_property": ["r²SCAN single point with band energies, 3 runs (4 atoms, 512 k-points): from 13 s (bands at 243 k-points) to 16 s (bands at 105 k-points) on 4 vCPUs (Intel Xeon), summing to 42 s.", "BoltzTraP2, band interpolation and Boltzmann transport, 2 runs (4 atoms): 4 s (3 bands, 105 irreducible k-points) and 4 s (4 bands, 243 irreducible k-points) on 4 vCPUs (Intel Xeon).", "Together these used 3.3 vCPU-minutes."]}}